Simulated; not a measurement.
{"formula": "Ca3Mg", "space_group": "P4/mmm", "property": "relaxed structure and formation energy", "method": {"name": "r²SCAN", "program": "dft", "known_error": "On alloys and other crystals with few anions or none in our tests, it missed measured formation enthalpies by 0.05 eV per atom and volumes by 1.5% on average. Its competing phases and elements may have used any of our builds. Put on one zero, their energies agreed within 0.13 meV per atom in nine of ten, but about one magnetic run in fifty ended in another state."}, "notes": ["A learned potential took the relaxation's first steps, and DFT finished it. No distortion of lower symmetry was looked for, except any that an order of spins or orbitals brings, so the crystal may be unstable against one.", "The hull is built from a list of measured and predicted phases of these elements, in the same method. Most of those were relaxed by a learned potential and then loosely by DFT, which in a few left the potential's cell as it was.", "The states at the Fermi level are averaged over about 0.1 eV.", "A label such as Ca1 counts that element's sites, in the structure's order.", "The formation energy is relative to fcc Ca and hcp Mg."], "structure": {"cell": {"a": 3.967, "c": 9.502}, "sites": [["Ca", "1a", 0, 0, 0], ["Ca", "2h", 0.5, 0.5, 0.2913], ["Mg", "1b", 0, 0, 0.5]], "relaxed_in": "r²SCAN", "before_relaxation": {"source": "a calculated one from the Alexandria database", "space_group": "P4/mmm", "cell": {"a": 3.958, "c": 9.384}, "sites": [["Ca", "1a", 0, 0, 0], ["Ca", "2h", 0.5, 0.5, 0.2903], ["Mg", "1b", 0, 0, 0.5]]}}, "values": {"formation_energy_eV_per_atom": -0.034, "energy_above_hull_meV_per_atom": 15, "cohesive_energy_eV_per_atom": 2.02, "band_gap_eV": 0.0, "states_at_fermi_level_per_eV_per_atom": 1.02, "unenhanced_sommerfeld_coefficient_mJ_per_K2_per_mol_of_atoms": 2.41, "density_g_per_cm3": 1.61, "volume_Å3_per_atom": 37.38, "magnetic_order": "none", "dimensions_of_bonding": 3, "is_polar": false, "nearest_neighbours_Å": {"Ca–Mg": 3.43, "Ca–Ca": 3.94}, "neighbours": {"Ca1": "12 Ca (8 at 3.94 and 4 at 3.97 Å) [cuboctahedron]", "Ca2": "4 Mg at 3.43 Å and 9 Ca (4 at 3.94 and 5 at 3.97 Å)", "Mg": "8 Ca at 3.43 Å [cube]"}, "shortest_distances_of_other_pairs_Å": {"Mg–Mg": 3.97}, "lowest_mixture_of_other_formulas": [{"formula": "Ca", "share_of_atoms": 0.625}, {"formula": "CaMg2", "space_group": "P6_3/mmc", "share_of_atoms": 0.375, "formation_energy_eV_per_atom": -0.131, "structure_is_from": "the Materials Project"}], "energy_above_that_mixture_meV_per_atom": 15}, "notes_on_the_results": {"notes": ["Another structure of this formula, one built by analogy with a form of Ca₃Zn, in space group Cmcm, lies 22 meV per atom above the crystal.", "The relaxed crystal is itself among the listed phases, one from Alexandria.", "No lower state came from starting with parallel or opposed spins. The first, coarse run had moments, which died in the relaxation."]}, "run_times": {"relaxation_and_ground_state": ["The learned potential PET-MAD, first guess at the structure, which DFT may not use (4 atoms): 13 s on 4 vCPUs (AMD EPYC).", "r²SCAN single point, 10 runs: from 6 s (4 atoms, 256 k-points, light settings) to 18 s (8 atoms, 128 k-points, spin-polarised, light settings) on 4 vCPUs (AMD EPYC), summing to 1.9 min.", "r²SCAN relaxation, 2 runs (4 atoms, 256 k-points, spin-polarised, 4 steps): 21 to 22 s each on 4 vCPUs (AMD EPYC).", "r²SCAN relaxation (4 atoms, 1,440 k-points, 5 steps): 12 s on 16 vCPUs (AMD EPYC).", "r²SCAN single point with band energies (4 atoms, 294 k-points, bands at 156 k-points): 12 s on 4 vCPUs (AMD EPYC).", "Together these used 15 vCPU-minutes."]}}